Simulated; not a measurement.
{"formula": "AgHgAsS3", "space_group": "Cc", "property": "Seebeck coefficient against doping and temperature", "of": {"carriers": "holes"}, "method": {"name": "Boltzmann equation at a constant relaxation time, on HSE06's bands with spin–orbit coupling, as our own script fitted them to its levels and r²SCAN's", "program": "The DFT code and BoltzTraP2 26.3.1", "known_error": "In our only tests with gaps over 1 eV in r²SCAN, on three oxides and TiCoSb, whose gaps reach 2.2 eV, it fell short of all 14 measured coefficients, typically by a third."}, "notes": ["BoltzTraP2 interpolated the bands from 306 k-points that symmetry leaves distinct, and misses further points near the edges by about 2 meV.", "Each mass is that of one parabolic band with as many holes and the same conductivity or Seebeck coefficient.", "The values without an axis are for grains of all orientations side by side. In so low a symmetry the axes are the conductivity's principal ones, which are found anew at each doping and temperature.", "While one sign of carrier conducts, the coefficient depends on how the relaxation time changes with energy, and not on its length. The second set of values has scattering in proportion to the density of states, which in doped crystals missed measurements by more, nearly always falling short, and sometimes had the wrong sign.", "The highest power factor is sought among the dopings of 10¹⁷ to 10²¹ per cm³ that give the coefficient the carriers' own sign, and leave the Fermi level within 0.5 eV of the gap.", "Doping only moves the Fermi level in the static crystal's bands, which is crude at 10²¹ per cm³. Phonon drag and polarons are left out, and whether the crystal can be so doped or so heated isn't calculated.", "The remaining notes are on the crystal's structure and ground state.", "r²SCAN puts Cu's and Ag's filled d levels too high, so such a compound's gap is typically 0.6 to 1.1 eV too narrow, and can close."], "values": {"net_doping_per_cm3": [1e+18, 1e+19, 1e+20, 1e+21], "seebeck_coefficient_microvolt_per_K": {"300 K": [575, 378, 198, 78], "600 K": [694, 496, 302, 132], "900 K": [752, 554, 357, 171]}, "seebeck_coefficient_with_scattering_by_density_of_states_microvolt_per_K": {"300 K": [492, 296, 118, -4], "600 K": [602, 404, 211, 49], "900 K": [670, 472, 276, 97]}, "seebeck_coefficient_by_axis_microvolt_per_K": {"best conducting": {"300 K": [575, 379, 200, 75], "600 K": [688, 490, 296, 121], "900 K": [740, 542, 345, 155]}, "second": {"300 K": [574, 378, 198, 82], "600 K": [700, 502, 309, 141], "900 K": [760, 562, 365, 179]}, "third": {"300 K": [573, 376, 194, 80], "600 K": [700, 502, 310, 149], "900 K": [773, 575, 379, 198]}}, "conductivity_over_relaxation_time_1e18_per_ohm_m_s": {"300 K": [0.025, 0.25, 2.3, 16], "600 K": [0.017, 0.17, 1.6, 12], "900 K": [0.012, 0.12, 1.2, 9.7]}, "conductivity_over_relaxation_time_by_axis_1e18_per_ohm_m_s": {"best conducting": {"300 K": [0.04, 0.4, 3.7, 27], "600 K": [0.026, 0.26, 2.5, 19], "900 K": [0.018, 0.18, 1.7, 14]}, "second": {"300 K": [0.022, 0.22, 2.0, 14], "600 K": [0.015, 0.15, 1.5, 11], "900 K": [0.011, 0.11, 1.1, 9.3]}, "third": {"300 K": [0.013, 0.12, 1.2, 7.6], "600 K": [0.0084, 0.084, 0.81, 6.3], "900 K": [0.0064, 0.063, 0.62, 5.4]}}, "fermi_level_below_the_valence_band_top_eV": {"300 K": [-0.1, -0.04, 0.03, 0.14], "600 K": [-0.29, -0.17, -0.04, 0.1], "900 K": [-0.5, -0.32, -0.14, 0.06]}, "conductivity_mass_in_electron_masses": {"300 K": [1.1, 1.1, 1.2, 1.8], "600 K": [1.7, 1.7, 1.8, 2.3], "900 K": [2.4, 2.4, 2.4, 2.9]}, "seebeck_mass_in_electron_masses": {"300 K": [1.9, 1.9, 2.0, 2.7], "600 K": [2.4, 2.4, 2.4, 2.6], "900 K": [2.5, 2.5, 2.5, 2.5]}, "highest_power_factor_over_relaxation_time_1e10_W_per_m_K2_s": {"300 K": 11, "600 K": 23, "900 K": 28}, "doping_at_that_power_factor_per_cm3": {"300 K": 5e+20, "600 K": 6e+20, "900 K": 9e+20}, "seebeck_coefficient_at_that_power_factor_microvolt_per_K": {"300 K": 112, "600 K": 168, "900 K": 183}, "gap_of_these_bands_eV": 2.09}, "structure": {"cell": {"a": 6.701, "b": 11.339, "c": 7.848, "beta": 114.13}, "sites": [["Ag", "4a", 0, 0.0195, 0], ["Hg", "4a", 0.0231, 0.3189, 0.5332], ["As", "4a", 0.0278, 0.3528, 0.0485], ["S", "4a", 0.3953, 0.375, 0.1936], ["S", "4a", 0.4268, 0.0093, 0.1742], ["S", "4a", 0.469, 0.2855, 0.7377]], "relaxed_in": "r²SCAN", "starting_structure": "a measured one from the Crystallography Open Database"}, "ground_state": {"method": "r²SCAN", "program": "dft", "energy_above_hull_meV_per_atom": 4, "magnetic_order": "none"}, "notes_on_the_results": {"notes": ["The bands are r²SCAN's, corrected by a fit to HSE06's own levels at 51 k-points. Near the edges the fit misses a point that is left out of it by about 11 meV, on average.", "The bands have a gap of 2.09 eV, against a gap of 1.51 eV in r²SCAN with spin–orbit coupling.", "Within 0.3 eV of their top, the valence bands have maxima at a point near k = (0.08, 1, 0.25) (2 valleys), at a point near k = (0.1, 0.01, 0.35) (2 valleys, in one spin–orbit branch, 0.10 eV lower), at a point near k = (0.1, 0.01, 0.33) (2 valleys, in one spin–orbit branch, 0.12 eV lower), at the zone-boundary point k = (0, 0, 0.5) (one valley, 0.15 eV lower) and further off at other points. Here k is in the reciprocal axes of the conventional cell. Near the valence band's top the fit misses one of HSE06's own levels by 46 meV, so a valley there may be only the fit's, and the holes' masses and coefficients may be well off. Valleys with a barrier of under 15 meV between them count as one. Where the coupling parts the spins, a valley that is named for a point may lie beside it."]}, "run_times": {"this_property": ["r²SCAN+SOC single point with band energies, 7 runs (12 atoms, 36 k-points): from 14 s (bands at 9 k-points) to 46 s (bands at 78 k-points) on 16 vCPUs (AMD EPYC), summing to 3.9 min.", "Gaussian-process model of a hybrid's correction to the bands, 4 runs: 2 to 5 s each on 4 vCPUs (Intel Xeon), summing to 14 s.", "HSE06+SOC single point with band energies, 4 runs (12 atoms, 20 k-points, light settings): from 3.1 min (bands at 9 k-points) to 3.8 min (bands at 12 k-points) on 16 vCPUs (AMD EPYC), summing to 14 min.", "BoltzTraP2, band interpolation and Boltzmann transport (12 atoms, 16 bands, 306 irreducible k-points): 12 s on 4 vCPUs (Intel Xeon).", "BoltzTraP2, band interpolation and search for valleys (12 atoms, 16 bands, 306 irreducible k-points): 5 s on 4 vCPUs (Intel Xeon).", "Together these used 4.7 vCPU-hours."]}}